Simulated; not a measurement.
{"series": "The antiphase boundary on (1 1 0) in zinc-blende GaSb, by normal strain", "what_changes": "the normal strain", "about": "These values are gathered from the members' own records, and the series may have further members that aren't given here. A pair of members is compared in the methods that have both. The methods disagree on it if two put it in opposite orders, each by more than any stated margin, and it's otherwise too close to tell if one is within that margin. Signs are counted likewise. A percentage is null where the mean size is within the margin. Agreement between methods doesn't show that they're right.", "quantities": [{"quantity": "the fault's energy, in mJ/m²", "methods_and_checks": [{"for": ["−3% of normal strain", "+3% of normal strain"], "about": "r²SCAN relaxed a member in the DFT code, with plane waves and PAW, and any other functional is a single point on that structure, scaled to its own volume but for HSE06 and TASK. The strain lies along the normal, with the plane's lattice held, and the crystal free to shear. Every functional's energy is at r²SCAN's constant normal stress, and counts the work done against that, which is most of the strain's effect, so their agreement on it says little. Boundaries of this sort haven't been checked against measurements. The effect of strain or of carriers hasn't been checked against measurements."}, {"for": ["none"], "about": "r²SCAN relaxed a member in the DFT code, with plane waves and PAW, and any other functional is a single point on that structure, scaled to its own volume but for HSE06 and TASK. Boundaries of this sort haven't been checked against measurements."}], "members": [{"member": "−3% of normal strain", "r2SCAN": 204.0, "HSE06": 221.0, "PBEsol": 178.0, "LDA": 183.0}, {"member": "none", "r2SCAN": 197.0, "HSE06": 213.0, "PBEsol": 172.0, "LDA": 177.0}, {"member": "+3% of normal strain", "r2SCAN": 191.0, "HSE06": 206.0, "PBEsol": 166.0, "LDA": 172.0}], "agreement": {"margin": 2.0, "all methods": {"on_each_member's_sign": {"agree": 3, "disagree": 0}, "on_each_pair's_order": {"agree": 3, "disagree": 0}}, "HSE06 against r2SCAN": {"on_each_member's_sign": {"agree": 3, "disagree": 0}, "on_each_pair's_order": {"agree": 3, "disagree": 0}, "mean_difference": 16.0, "mean_absolute_difference_as_percent_of_the_mean_size": 8.1, "mean_absolute_difference_in_changes_between_members_as_percent_of_their_mean_size": 15.4}, "PBEsol against r2SCAN": {"on_each_member's_sign": {"agree": 3, "disagree": 0}, "on_each_pair's_order": {"agree": 3, "disagree": 0}, "mean_difference": -25.3, "mean_absolute_difference_as_percent_of_the_mean_size": 12.8, "mean_absolute_difference_in_changes_between_members_as_percent_of_their_mean_size": 7.7}, "LDA against r2SCAN": {"on_each_member's_sign": {"agree": 3, "disagree": 0}, "on_each_pair's_order": {"agree": 3, "disagree": 0}, "mean_difference": -20.0, "mean_absolute_difference_as_percent_of_the_mean_size": 10.1, "mean_absolute_difference_in_changes_between_members_as_percent_of_their_mean_size": 15.4}}}, {"quantity": "the narrowing of the gap in the repeated cell, in eV", "methods_and_checks": [{"for": ["−3% of normal strain", "+3% of normal strain"], "about": "Repeating the fault confines an edge that it doesn't bind, which lessens a narrowing or makes it negative. A lone fault has no such part. r²SCAN relaxed a member in the DFT code, with plane waves and PAW, and any other functional is a single point on that structure, scaled to its own volume but for HSE06 and TASK. Against 12 measured falls of an exciton's energy at stacking faults, HSE06's narrowing had a median error of 23% (0.03 eV). It was within 15% for six of seven faults in 4H-SiC and 78% too large for the (4,1) fault, and 31 to 52% too small in GaN, ZnO and GaAs. Other boundaries' levels weren't checked. Cells half as long again moved five narrowings by 0.02 eV (14%) on average, and more than doubled 3C-SiC's, which is polar. The effect of strain or of carriers hasn't been checked against measurements."}, {"for": ["none"], "about": "Repeating the fault confines an edge that it doesn't bind, which lessens a narrowing or makes it negative. A lone fault has no such part. r²SCAN relaxed a member in the DFT code, with plane waves and PAW, and any other functional is a single point on that structure, scaled to its own volume but for HSE06 and TASK. Against 12 measured falls of an exciton's energy at stacking faults, HSE06's narrowing had a median error of 23% (0.03 eV). It was within 15% for six of seven faults in 4H-SiC and 78% too large for the (4,1) fault, and 31 to 52% too small in GaN, ZnO and GaAs. Other boundaries' levels weren't checked. Cells half as long again moved five narrowings by 0.02 eV (14%) on average, and more than doubled 3C-SiC's, which is polar."}], "members": [{"member": "−3% of normal strain", "HSE06": 0.15, "r2SCAN": 0.137, "TASK": 0.169}, {"member": "none", "HSE06": 0.183, "r2SCAN": 0.172, "TASK": 0.214}, {"member": "+3% of normal strain", "HSE06": 0.073, "r2SCAN": 0.075, "TASK": 0.098}], "agreement": {"margin": 0.01, "all methods": {"on_each_member's_sign": {"agree": 3, "disagree": 0}, "on_each_pair's_order": {"agree": 3, "disagree": 0}}, "r2SCAN against HSE06": {"on_each_member's_sign": {"agree": 3, "disagree": 0}, "on_each_pair's_order": {"agree": 3, "disagree": 0}, "mean_difference": -0.00733, "mean_absolute_difference_as_percent_of_the_mean_size": 6.4, "mean_absolute_difference_in_changes_between_members_as_percent_of_their_mean_size": 13.6}, "TASK against HSE06": {"on_each_member's_sign": {"agree": 3, "disagree": 0}, "on_each_pair's_order": {"agree": 3, "disagree": 0}, "mean_difference": 0.025, "mean_absolute_difference_as_percent_of_the_mean_size": 18.5, "mean_absolute_difference_in_changes_between_members_as_percent_of_their_mean_size": 10.9}}}]}